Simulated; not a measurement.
{"material": "amorphous SiO₂/largely crystalline HfO₂ with an oxide layer of 50% B and 50% In", "family": "dipole layers between amorphous silica and largely crystalline hafnia", "design": {"dopant": "B", "codopant": "In", "share": 50}, "added_cations_1e14_per_cm2": {"B": 3.63, "In": 3.63}, "method": "Learned potentials made this structure. NEP89 quenched the two films, and PET-MAD relaxed them, and then, with every mass set to 25 u, melted the middle of the stack at 5000 K, held it at 3200 K for 4.5 ps, cooled it to 1400 K in 9 ps and then to 100 K, and relaxed it. r²SCAN at 500 eV (PAW, Γ point, dipole correction) then relaxed it for up to 12 steps, towards 0.12 eV/Å. Atoms tagged 0 stayed where the potentials put them, and those tagged 2 moved as one body. The undoped stacks' and crystalline oxides' values were calculated beforehand in the DFT code, with the same PAW files. A threshold shift is the vacuum step of a blank, which is the same stack with a layer of HfO₂, less this stack's.", "check_against_measurements": "This method missed its check: for six elements, differences between mean shifts were 0.32 V off, where 0.25 was allowed and predicting no change gives 0.44. That supports a large change's direction, and not its size. The other quantities are unchecked. No measured shift was compared for B. No measured shift was compared for In.", "limits": "There is no silicon channel, gate metal or fixed charge, and the layer was put at the interface by hand. The potentials have no explicit long-range electrostatics. PET-MAD's energies favour large dipoles more than r²SCAN's do, so it probably exaggerates differences between layers. The slab's free faces can set its gap. The melt's height is fixed by an assumed volume for each oxide, which the added thickness mostly repeats.", "note": "This is one small glass. Its step scatters from glass to glass by 0.6 to 1.2 V, depending on the layer, so only the mean of many is a prediction. A state's shares are as the DFT code divides it among the atoms, and another division would give other shares.", "zero_of_the_shifts": "The blank only adds HfO₂ to HfO₂, which should shift nothing, yet its vacuum step lies 0.26 ± 0.05 V from that of the stack with no layer, for an unknown cause. So the zero of these shifts is unsure by about that much, and those from the blank were mostly more negative than the measured ones. This layer's mean shift is negative from the blank and positive from the stack with no layer, so the calculation doesn't show which way it moves a threshold.", "threshold_shift_of_all_cells_V": {"mean": -0.071, "standard_error": 0.074, "cells": 126, "mean_from_the_stack_with_no_layer": 0.189}, "r2SCAN": {"vacuum_step_hafnia_less_silica_eV": -2.187, "slab_gap_eV": 3.649, "highest_filled_state_shares": {"Si": 0.03, "O": 0.95, "Hf": 0.0, "B": 0.0, "In": 0.01}, "lowest_empty_state_shares": {"Si": 0.04, "O": 0.55, "Hf": 0.06, "B": 0.01, "In": 0.34}, "threshold_shift_V": 0.355, "largest_force_left_eV_per_angstrom": 0.106, "dopants": {"B": {"effective_coordination_number": 3.13, "oxygen_bond_angstrom": 1.387, "share_of_its_oxygens_on_Si": 0.27, "share_of_its_oxygens_on_Hf": 0.64}, "In": {"effective_coordination_number": 4.02, "oxygen_bond_angstrom": 2.075, "share_of_its_oxygens_on_Si": 0.6, "share_of_its_oxygens_on_Hf": 0.4}}, "Si_O_Si_bridges": 40, "oxygens_on_one_Si": 16, "O_O_bonds": 0}, "structure_from_the_learned_potentials": {"cell_angstrom": [10.5, 10.5, 29.0], "elements": "Si O O O O Si O Si O O O O O O O O Si O O O O Si Si O Si Si Si Si O O O O O O O O O Si O O O Si Si O O O Si O Si Si Si Si O O Si O O O O O O O Si Si O O Si Si O Si O O Hf O O O Hf O O Hf O Hf Hf Hf O O O Hf Hf Hf O O O O O O O O O O O Hf O Hf Hf O O O Hf Hf O Hf O Hf O O O O O Hf Hf O O O O O Hf O O O O Hf Hf O Hf O O O O O O O Hf Hf B B In O O O O B B In In O O O O O O In O O", "tags": "11111001100110100000000001110111011111111100100110011011011010110000000121211111112121121212121212212222112111111121222221222111221221112222122211111111111111111111", "positions_angstrom": [[2.552, 9.63, 11.018], [5.287, 6.576, 11.746], [6.196, 0.649, 14.788], [2.532, 8.006, 10.942], [3.942, 10.287, 10.48], [8.188, 0.898, 6.871], [1.486, 5.811, 5.222], [3.66, 3.713, 14.776], [0.024, 7.179, 11.09], [5.612, 6.841, 7.218], [10.018, 4.666, 8.481], [6.703, 4.437, 11.694], [8.629, 3.825, 13.46], [2.063, 1.444, 7.842], [8.813, 9.062, 10.395], [3.98, 1.221, 5.893], [5.26, 0.381, 6.464], [0.76, 6.857, 7.537], [5.217, 0.581, 8.064], [10.128, 4.132, 5.975], [8.543, 2.496, 7.197], [6.962, 6.324, 8.017], [1.515, 7.2, 6.131], [6.756, 0.891, 6.059], [4.861, 9.972, 9.172], [1.564, 6.717, 11.014], [10.196, 2.331, 10.99], [0.276, 0.033, 16.454], [9.312, 0.175, 5.896], [2.712, 3.534, 13.446], [7.943, 6.744, 11.357], [1.944, 5.75, 12.263], [3.102, 7.544, 6.345], [10.072, 1.233, 12.118], [5.144, 3.094, 14.532], [0.828, 3.432, 11.491], [6.278, 9.464, 9.78], [7.717, 3.319, 12.189], [1.456, 10.266, 10.024], [0.024, 1.773, 9.479], [6.469, 5.688, 9.426], [5.595, 1.737, 13.732], [1.259, 4.335, 5.935], [4.125, 8.691, 8.479], [1.709, 5.767, 9.72], [7.865, 5.227, 7.151], [2.407, 1.551, 6.211], [9.258, 8.489, 12.948], [9.096, 7.851, 11.464], [0.943, 5.465, 8.358], [9.067, 4.085, 7.23], [7.746, 9.162, 9.179], [6.817, 2.079, 12.711], [0.387, 9.993, 7.761], [5.442, 9.749, 15.157], [0.708, 0.425, 14.874], [1.448, 0.438, 5.516], [4.239, 1.127, 13.128], [1.92, 6.673, 16.103], [7.754, 7.709, 8.45], [8.721, 3.026, 10.948], [8.077, 10.421, 8.216], [6.563, 5.913, 11.047], [1.47, 4.267, 12.722], [0.643, 8.482, 5.578], [5.111, 9.277, 6.139], [0.287, 9.986, 6.138], [4.492, 8.036, 7.023], [2.027, 2.975, 5.478], [0.948, 0.635, 8.762], [1.867, 4.512, 7.438], [0.371, 4.519, 13.928], [8.5, 9.721, 22.24], [0.866, 6.055, 20.222], [4.619, 9.714, 23.726], [6.026, 2.758, 19.998], [10.245, 0.988, 19.56], [6.168, 9.875, 19.638], [6.278, 1.198, 17.953], [3.649, 6.287, 16.795], [7.166, 6.039, 14.123], [5.167, 8.14, 19.694], [0.665, 0.959, 23.337], [2.595, 9.522, 18.215], [7.385, 0.972, 21.957], [8.761, 6.214, 20.169], [8.841, 4.398, 18.142], [5.916, 0.967, 23.35], [7.645, 6.08, 18.507], [3.257, 6.205, 22.246], [3.659, 9.666, 20.116], [1.81, 9.707, 23.764], [3.651, 4.638, 17.974], [4.619, 6.208, 23.728], [3.3, 6.217, 20.101], [1.812, 6.204, 23.764], [0.731, 1.265, 17.491], [7.064, 6.22, 23.778], [1.814, 2.706, 23.764], [0.877, 2.644, 19.693], [4.669, 4.464, 21.762], [0.667, 7.958, 23.341], [4.665, 0.962, 21.765], [0.666, 4.457, 23.34], [2.307, 2.841, 18.014], [9.6, 7.113, 18.017], [4.622, 2.716, 23.719], [6.346, 4.488, 18.116], [7.454, 2.811, 18.595], [10.28, 8.0, 19.656], [9.16, 5.38, 15.219], [4.865, 1.026, 19.584], [0.95, 4.428, 17.925], [10.243, 4.356, 19.645], [9.912, 0.971, 21.753], [3.512, 2.846, 19.912], [9.916, 7.966, 21.757], [4.669, 7.957, 21.768], [9.869, 9.721, 23.711], [5.916, 4.467, 23.352], [8.502, 6.22, 22.246], [5.375, 7.092, 16.131], [7.387, 7.969, 21.96], [7.065, 2.718, 23.772], [7.062, 9.718, 23.769], [8.855, 9.569, 19.773], [4.87, 4.481, 19.619], [5.972, 6.254, 19.855], [2.138, 0.957, 21.949], [9.871, 6.215, 23.719], [8.8, 2.823, 20.174], [8.5, 2.721, 22.241], [3.255, 9.708, 22.247], [1.321, 9.333, 16.744], [7.613, 10.075, 17.981], [3.982, 10.044, 15.871], [9.914, 4.469, 21.756], [2.143, 7.956, 21.956], [7.387, 4.474, 21.962], [2.139, 4.456, 21.951], [0.904, 9.835, 19.5], [9.873, 2.717, 23.713], [5.918, 7.964, 23.355], [3.255, 2.709, 22.242], [6.51, 7.738, 16.63], [2.028, 6.577, 19.716], [0.171, 5.932, 16.684], [6.759, 7.937, 18.12], [3.988, 5.314, 14.97], [6.596, 9.142, 16.213], [9.267, 9.99, 16.653], [7.899, 6.098, 15.188], [9.536, 4.539, 14.116], [10.424, 10.088, 13.098], [5.279, 6.752, 13.773], [8.729, 1.251, 18.295], [3.346, 0.951, 18.23], [4.015, 8.031, 18.049], [2.876, 2.987, 16.014], [1.737, 7.619, 18.894], [2.027, 9.947, 12.556], [2.822, 0.309, 14.329], [7.678, 6.794, 16.361], [5.167, 8.784, 13.914]]}, "structure_after_r2SCAN": {"cell_angstrom": [10.5, 10.5, 29.0], "elements": "Si O O O O Si O Si O O O O O O O O Si O O O O Si Si O Si Si Si Si O O O O O O O O O Si O O O Si Si O O O Si O Si Si Si Si O O Si O O O O O O O Si Si O O Si Si O Si O O Hf O O O Hf O O Hf O Hf Hf Hf O O O Hf Hf Hf O O O O O O O O O O O Hf O Hf Hf O O O Hf Hf O Hf O Hf O O O O O Hf Hf O O O O O Hf O O O O Hf Hf O Hf O O O O O O O Hf Hf B B In O O O O B B In In O O O O O O In O O", "tags": "11111001100110100000000001110111011111111100100110011011011010110000000121211111112121121212121212212222112111111121222221222111221221112222122211111111111111111111", "positions_angstrom": [[2.566, 9.619, 10.981], [5.29, 6.591, 11.65], [6.331, 0.71, 14.613], [2.532, 7.999, 10.905], [3.941, 10.3, 10.466], [8.188, 0.898, 6.871], [1.486, 5.811, 5.222], [3.858, 3.758, 14.566], [0.012, 7.184, 10.972], [5.612, 6.841, 7.218], [10.018, 4.666, 8.481], [6.748, 4.479, 11.694], [8.666, 3.768, 13.415], [2.063, 1.444, 7.842], [8.823, 9.106, 10.374], [3.98, 1.221, 5.893], [5.26, 0.381, 6.464], [0.76, 6.857, 7.537], [5.217, 0.581, 8.064], [10.128, 4.132, 5.975], [8.543, 2.496, 7.197], [6.962, 6.324, 8.017], [1.515, 7.2, 6.131], [6.756, 0.891, 6.059], [4.861, 9.972, 9.172], [1.55, 6.724, 10.97], [10.23, 2.375, 10.916], [0.499, 0.149, 16.247], [9.312, 0.175, 5.896], [2.88, 3.601, 13.266], [7.942, 6.799, 11.29], [1.861, 5.786, 12.258], [3.102, 7.544, 6.345], [10.013, 1.294, 12.053], [5.335, 3.155, 14.281], [0.936, 3.403, 11.39], [6.272, 9.45, 9.782], [7.783, 3.342, 12.087], [1.442, 10.274, 10.034], [0.012, 1.778, 9.424], [6.486, 5.647, 9.4], [5.709, 1.755, 13.528], [1.259, 4.335, 5.935], [4.125, 8.691, 8.479], [1.739, 5.746, 9.709], [7.865, 5.227, 7.151], [2.407, 1.551, 6.211], [9.35, 8.5, 12.895], [9.117, 7.88, 11.41], [0.943, 5.465, 8.358], [9.067, 4.085, 7.23], [7.74, 9.168, 9.171], [6.901, 2.042, 12.465], [0.387, 9.993, 7.761], [5.61, 9.811, 15.006], [0.839, 0.588, 14.682], [1.448, 0.438, 5.516], [4.317, 1.15, 13.015], [2.165, 6.788, 15.871], [7.754, 7.709, 8.45], [8.813, 3.175, 10.851], [8.077, 10.421, 8.216], [6.59, 5.928, 10.997], [1.551, 4.241, 12.627], [0.643, 8.482, 5.578], [5.111, 9.277, 6.139], [0.287, 9.986, 6.138], [4.492, 8.036, 7.023], [2.027, 2.975, 5.478], [0.948, 0.635, 8.762], [1.867, 4.512, 7.438], [0.468, 4.305, 13.867], [8.866, 9.83, 21.983], [1.232, 6.148, 19.954], [4.985, 9.823, 23.469], [6.362, 2.856, 19.749], [10.576, 1.08, 19.307], [6.485, 9.977, 19.419], [6.56, 1.294, 17.702], [3.87, 6.367, 16.604], [7.34, 6.131, 13.932], [5.478, 8.23, 19.443], [1.032, 1.069, 23.08], [2.94, 9.626, 17.896], [7.751, 1.081, 21.7], [9.115, 6.303, 19.908], [9.152, 4.505, 17.868], [6.283, 1.076, 23.094], [7.961, 6.182, 18.265], [3.623, 6.314, 21.989], [3.983, 9.769, 19.844], [2.176, 9.816, 23.508], [3.934, 4.711, 17.764], [4.986, 6.318, 23.471], [3.66, 6.367, 19.841], [2.178, 6.314, 23.508], [0.961, 1.368, 17.285], [7.431, 6.33, 23.522], [2.181, 2.815, 23.507], [1.2, 2.756, 19.461], [5.036, 4.574, 21.506], [1.034, 8.067, 23.084], [5.032, 1.071, 21.508], [1.033, 4.566, 23.083], [2.612, 2.945, 17.812], [9.917, 7.209, 17.754], [4.989, 2.826, 23.463], [6.655, 4.596, 17.871], [7.77, 2.91, 18.342], [10.616, 8.1, 19.384], [9.337, 5.436, 15.005], [5.182, 1.127, 19.331], [1.244, 4.521, 17.653], [10.564, 4.474, 19.382], [10.278, 1.081, 21.496], [3.855, 2.946, 19.703], [10.283, 8.075, 21.501], [5.036, 8.066, 21.511], [10.236, 9.83, 23.454], [6.282, 4.576, 23.096], [8.869, 6.33, 21.989], [5.635, 7.117, 15.955], [7.754, 8.078, 21.703], [7.432, 2.827, 23.516], [7.428, 9.827, 23.513], [9.187, 9.652, 19.561], [5.21, 4.58, 19.374], [6.312, 6.346, 19.628], [2.505, 1.066, 21.692], [10.237, 6.324, 23.462], [9.127, 2.962, 19.912], [8.867, 2.83, 21.985], [3.622, 9.817, 21.99], [1.59, 9.476, 16.475], [7.881, 10.163, 17.762], [4.169, 10.088, 15.782], [10.28, 4.578, 21.5], [2.509, 8.065, 21.699], [7.753, 4.583, 21.705], [2.505, 4.566, 21.694], [1.225, 9.932, 19.212], [10.239, 2.826, 23.456], [6.284, 8.073, 23.098], [3.621, 2.818, 21.985], [6.764, 7.817, 16.417], [2.378, 6.7, 19.452], [0.419, 5.986, 16.395], [7.045, 8.029, 17.904], [4.178, 5.353, 14.813], [6.809, 9.216, 16.007], [9.508, 10.067, 16.449], [8.103, 6.19, 14.968], [9.634, 4.459, 14.007], [10.484, 10.14, 12.978], [5.42, 6.808, 13.652], [8.999, 1.316, 18.112], [3.628, 1.075, 18.014], [4.337, 8.123, 17.8], [3.118, 3.006, 15.809], [2.075, 7.728, 18.616], [2.076, 9.938, 12.523], [2.936, 0.33, 14.241], [7.943, 6.921, 16.13], [5.281, 8.84, 13.787]]}, "run_times": ["melt and quench of 2 cells with the learned potential PET-MAD, 64 runs (164 atoms): 2,041 to 6,182 s each on 4 vCPUs (AMD EPYC, Intel Xeon).", "r²SCAN relaxation, 128 runs (164 atoms): 115 to 1,090 s each on 16 vCPUs (AMD EPYC, Intel Xeon).", "HSE06 single point, 4 runs (164 atoms): 442 to 849 s each on 16 vCPUs (AMD EPYC, Intel Xeon)."]}